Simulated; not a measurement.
{"formula": "Y3GaSn2", "space_group": "Pnma", "property": "relaxed structure and formation energy", "method": {"name": "r²SCAN", "program": "dft", "known_error": "On alloys and other crystals with few anions or none in our tests, it missed measured formation enthalpies by 0.05 eV per atom and volumes by 1.5% on average. Its competing phases and elements may have used any of our builds. Put on one zero, their energies agreed within 0.13 meV per atom in nine of ten, but about one magnetic run in fifty ended in another state."}, "notes": ["A learned potential took the relaxation's first steps, and DFT finished it. No distortion of lower symmetry was looked for, except any that an order of spins or orbitals brings, so the crystal may be unstable against one.", "The values with spin–orbit coupling rest on a further run, with no atom moved and the spins started along c. All the others leave it out.", "The hull is built from a list of measured and predicted phases of these elements, in the same method. Most of those were relaxed by a learned potential and then loosely by DFT, which in a few left the potential's cell as it was.", "In our tests the cohesive energies of 22 transition metals missed by 0.4 eV per atom on average, and a compound carries its elements' errors in proportion.", "The states at the Fermi level are averaged over about 0.1 eV.", "A label such as Y1 counts that element's sites, in the structure's order.", "The formation energy is relative to hcp Y (ferromagnetic in r²SCAN, unlike the real metal; the moments lower that metal by about 40 meV per Y atom), α-Ga and grey Sn.", "Our list of phases has no other structure of this formula, so none was compared.", "r²SCAN puts grey tin, the reference for Sn, about 0.1 eV per atom too far below white tin, the metal (against the real difference in Mehl et al., arXiv:2010.07168). So a metal's formation energy can be about 0.1 eV too high for each Sn atom, as our fit to measured intermetallics also finds, with a wide scatter. That changes its energy above the hull only where elemental Sn is a competing phase."], "caution": "Some of these results are doubtful; see the notes after them.", "structure": {"cell": {"a": 12.182, "b": 4.37, "c": 11.952}, "sites": [["Y", "4c", 0.0535, 0.25, 0.1222], ["Y", "4c", 0.2196, 0.25, 0.7929], ["Y", "4c", 0.3782, 0.25, 0.055], ["Ga", "4c", 0.1316, 0.25, 0.3666], ["Sn", "4c", 0.3127, 0.25, 0.5016], ["Sn", "4c", 0.4922, 0.25, 0.8089]], "relaxed_in": "r²SCAN", "before_relaxation": {"source": "a calculated one from the Alexandria database", "space_group": "Pnma", "cell": {"a": 12.226, "b": 4.411, "c": 11.876}, "sites": [["Y", "4c", 0.051, 0.25, 0.1221], ["Y", "4c", 0.2193, 0.25, 0.7952], ["Y", "4c", 0.3761, 0.25, 0.0575], ["Ga", "4c", 0.1328, 0.25, 0.366], ["Sn", "4c", 0.3131, 0.25, 0.5057], ["Sn", "4c", 0.4929, 0.25, 0.8097]]}}, "values": {"formation_energy_eV_per_atom": -0.772, "energy_above_hull_meV_per_atom": 90, "cohesive_energy_eV_per_atom": 4.39, "band_gap_eV": 0.0, "states_at_fermi_level_per_eV_per_atom": 0.56, "unenhanced_sommerfeld_coefficient_mJ_per_K2_per_mol_of_atoms": 1.33, "density_g_per_cm3": 5.99, "volume_Å3_per_atom": 26.51, "magnetic_order": "ferromagnetic", "kind_of_order_is_decided_in_this_method": false, "net_moment_μB_per_formula_unit": 0.35, "formation_energy_with_spin_orbit_eV_per_atom": -0.773, "band_gap_with_spin_orbit_eV": 0.0, "dimensions_of_bonding": 3, "is_polar": false, "nearest_neighbours_Å": {"Ga–Sn": 2.73, "Y–Ga": 2.97}, "neighbours": {"Y1": "1 Ga at 3.07 Å, 5 Sn (2 at 3.08, 2 at 3.17 and 1 at 3.28 Å) and 2 Y at 3.87 Å", "Y2": "2 Ga at 2.97 Å, 5 Sn at 3.02 to 3.66 Å and 3 Y (1 at 3.68 and 2 at 3.78 Å)", "Y3": "3 Ga (2 at 3.14 and 1 at 3.23 Å), 5 Sn (2 at 3.15 and 3 at 3.25 Å) and 3 Y (1 at 3.68 and 2 at 3.78 Å)", "Ga": "3 Sn (1 at 2.73 and 2 at 2.74 Å) and 6 Y at 2.97 to 3.23 Å", "Sn1": "1 Ga at 2.73 Å and 8 Y at 3.08 to 3.66 Å", "Sn2": "2 Ga at 2.74 Å (106° apart) and 7 Y at 3.02 to 3.33 Å"}, "lowest_mixture_of_other_formulas": [{"formula": "Y5Sn4", "space_group": "Pnma", "share_of_atoms": 0.75, "formation_energy_eV_per_atom": -0.891, "structure_is_from": "the Materials Project"}, {"formula": "YGa2", "space_group": "P6/mmm", "share_of_atoms": 0.25, "formation_energy_eV_per_atom": -0.773, "structure_is_from": "the Materials Project"}], "energy_above_that_mixture_meV_per_atom": 90}, "notes_on_the_results": {"notes": ["Its moments are too faint for the states to be ranked, so the kind of order isn't decided.", "DFT often gives a metal weak moments that the real one lacks, so this one's may not be real.", "Its states at the Fermi level have no value with spin–orbit coupling, since the ground state and the further runs with it and without it don't all have the same net moment, which may or may not be the coupling's doing."]}, "run_times": {"relaxation_and_ground_state": ["The learned potential PET-MAD, first guess at the structure, which DFT may not use (24 atoms): 10 s on 4 vCPUs (AMD EPYC).", "r²SCAN single point, 2 runs (24 atoms): 35 s (48 k-points, light settings) and 1.9 min (20 k-points, spin-polarised) on 4 vCPUs (Intel Xeon).", "r²SCAN single point, 10 runs (spin-polarised): from 15 s (24 atoms, 48 k-points, light settings) to 2.3 min (24 atoms, 144 k-points) on 16 vCPUs, summing to 11 min.", "r²SCAN relaxation (24 atoms, 81 k-points, spin-polarised, 6 steps): 59 s on 16 vCPUs (AMD EPYC).", "r²SCAN single point with band energies (24 atoms, 144 k-points, bands at 74 k-points, spin-polarised): 2.3 min on 16 vCPUs (Intel Xeon).", "r²SCAN single point with density of states, 2 runs (24 atoms, 32 k-points, 256-point k-mesh for the density of states, spin-polarised): 79 s to 1.9 min each on 16 vCPUs (Intel Xeon).", "r²SCAN+SOC single point with density of states (24 atoms, 32 k-points, 256-point k-mesh for the density of states): 4.7 min on 16 vCPUs (Intel Xeon).", "Together these used 6.0 vCPU-hours."]}}